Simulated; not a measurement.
{"formula": "Mg3Ni2PdIn3", "space_group": "P-62m", "property": "plasma frequency and Fermi velocity", "method": {"name": "r²SCAN", "program": "The DFT code and BoltzTraP2 26.3.1", "known_error": "In our tests on 28 metals, its plasma frequencies missed the measured ones by 13% in the median and were mostly too high, most of all in the magnets Fe and FeSn, at 1.7 and 2.6 times the measured."}, "notes": ["BoltzTraP2 interpolated the bands from 285 irreducible k-points. The sums over the Fermi surface are at 300 K, without spin–orbit coupling. The plasma frequency is Drude's, unscreened. All electrons are taken to have one mean free path λ, which isn't calculated. Correlations that make electrons heavier are left out."], "structure": {"cell": {"a": 7.534, "c": 3.156}, "sites": [["Mg", "3f", 0.2815, 0, 0], ["Ni", "2c", "1/3", "2/3", 0], ["Pd", "1b", 0, 0, 0.5], ["In", "3g", 0.6151, 0, 0.5]], "relaxed_in": "r²SCAN", "starting_structure": "a calculated one from the Alexandria database"}, "values": {"plasma_frequency_eV": 4.67, "rms_fermi_velocity_1e5_m_per_s": 5.93, "resistivity_times_mean_free_path_1e-16_ohm_m2": 15.2, "lowest_plasma_frequency_eV": 4.21, "highest_plasma_frequency_eV": 4.88, "resistivity_times_mean_free_path_along_best_axis_1e-16_ohm_m2": 14.9, "resistivity_times_mean_free_path_along_worst_axis_1e-16_ohm_m2": 15.3}, "ground_state": {"method": "r²SCAN", "program": "dft", "energy_above_hull_meV_per_atom": 84, "magnetic_order": "none"}, "notes_on_the_results": {"notes": ["The plasma frequency is 4.88 eV in the ab plane and 4.21 along c, with a root mean square of 4.67. On their own k-mesh, these sums have 0.41 states per eV and atom at the Fermi level.", "The resistivity times λ is 15.3 × 10⁻¹⁶ Ω m² in the ab plane and 14.9 along c, with a harmonic mean of 15.2."]}, "run_times": {"this_property": ["r²SCAN single point with band energies, 2 runs (9 atoms, 351 k-points): 22 s (bands at 56 k-points) and 39 s (bands at 132 k-points) on 4 vCPUs (AMD EPYC).", "r²SCAN single point with band energies, 3 runs (9 atoms, 351 k-points): from 17 s (bands at 285 k-points) to 30 s (bands at 320 k-points) on 16 vCPUs (AMD EPYC), summing to 68 s.", "BoltzTraP2, band interpolation and Boltzmann transport, 3 runs (9 atoms, 5 bands): from 8 s (56 irreducible k-points) to 9 s (132 irreducible k-points) on 4 vCPUs (Intel Xeon), summing to 25 s.", "Together these used 24 vCPU-minutes."]}}